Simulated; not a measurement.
{"material": "P4/mbm Nb₃B₂(110) on P6₃/mmc Tl(10-11)", "family": "joints between two conductors", "design": {"substrate": "Tl", "film": "Nb3B2", "fit": 1}, "method": "One abrupt interface between two stoichiometric slabs in vacuum, at 0 K, with the film strained to the substrate. Indices are on the axes of each space group's standard setting. Each crystal was relaxed beforehand in r²SCAN+rVV10 in VASP. The learned potential PET-MAD ranked its faces and endings, and with D3 chose the arrangement, and but for magnetic metals and some other magnets set the film's thinning and inner displacements and each slab's far face, which DFT holds as they are. r²SCAN+rVV10 in our DFT code (PAW, 480 eV, dipole correction) relaxed up to 6 Å on each side of the interface, and the same atoms of each slab alone, for up to three pairs of endings. The values are those of the pair with the highest work of separation less the cost of its two cuts, which is the potential's less what the bare slabs gain in DFT.", "check_against_measurements": {"summary": "The works were compared with published values for 30 pairs. The 6 pairs of solid elements, whose values rest on estimated surface energies, were 0.27 J/m² off (root mean square), but the 24 of a metal on a carbide, nitride or boride, mostly measured as liquid drops and then raised by 28% (the median by which the solid metals' calculated surface energies exceed their liquids' measured surface tensions), were 1.3 J/m² too high on average, and their differences hardly beat predicting none (1.15 against 1.26 J/m²). The work functions of 41 faces, nearly all of elements, were 0.31 eV off, and 0.11 eV too low on average. Works between other compounds, and the distance, are unchecked. About a fifth of the library was added after this comparison: most of its magnets, ordered alloys and semimetals, every crystal of over 24 atoms, and those with Pr, Nd or a noble gas.", "properties": {"work of separation": {"bar": "missed, with an error in a change of 1.18 J/m², against a bar of 0.45 and 1.44 for predicting no change", "least_change_taken_as_resolved": "1.45 J/m²"}, "contact potential": {"bar": "missed, with an error in a change of 0.41 eV, against a bar of 0.30 and 0.82 for predicting no change", "least_change_taken_as_resolved": "0.45 eV"}}}, "warnings": ["Nothing tests how far the two crystals would react in time, or whether this interface could be grown. Other faces, endings or oxygen contents can give very different values."], "caution": "Some of these results are doubtful; see the notes after them.", "substrate": {"formula": "Tl", "space_group": "P6_3/mmc", "lattice_lengths_A": [3.499, 3.499, 5.533], "face": "(10-11)", "cells_in_the_ending": 1, "outer_planes_before_relaxing": "Tl, Tl at 0.4 Å, Tl at 2.7 Å", "bare_work_function_eV": 3.61}, "film": {"formula": "Nb3B2", "space_group": "P4/mbm", "lattice_lengths_A": [6.195, 6.195, 3.289], "face": "(110)", "cells_in_the_ending": 1, "outer_planes_before_relaxing": "Nb, Nb₂ at 0.6 Å, Nb at 1.3 Å, B at 1.9 Å", "on_the_relaxed_bare_face": "each element's outermost atom lies at a depth of 0.0 Å for Nb and 1.7 Å for B", "note": "The lattice lengths are the unstrained crystal's, and the bare levels the strained film's.", "bare_work_function_eV": 4.83}, "fit": "4 cells of Nb₃B₂(110) on 5 of Tl(10-11), with [1-1-2] along [4-51-3], in 110.4 Å² and 170 atoms; the film is strained by −0.2% and −4.1% in the plane and +1.4% along its normal", "values": {"work_of_separation_J_per_m2": 2.19, "shortest_distance_across_A": 2.91, "contact_potential_eV": 1.22}, "standard_errors": {}, "definitions": {"work_of_separation_J_per_m2": "The energy to part the interface into two relaxed slabs, with the film still strained.", "shortest_distance_across_A": "The shortest distance between an atom of the substrate and one of the film.", "contact_potential_eV": "The film's work function less the substrate's, on the bare faces that join."}, "search": ["the learned potential PET-MAD, with D3's dispersion, relaxed 30 placings of 3 pairs of endings, and has a work of separation of 2.22 J/m² for this one", "Tl ends, before relaxing and in one cell of its face, in Tl, Tl at 0.4 Å, Tl at 2.7 Å", "Nb₃B₂ ends, before relaxing and in one cell of its face, in Nb, Nb₂ at 0.6 Å, Nb at 1.3 Å, B at 1.9 Å"], "other_endings": ["in the same DFT with Nb₃B₂ ending in Nb, Nb at 0.6 Å, B at 1.3 Å, Nb₂B₂ at 2.2 Å (the cut goes through a plane of Nb₂, and leaves it partly filled, with Nb), which ranks 0.24 J/m² behind: contact potential +0.18 eV and work of separation 2.03 J/m², with a bare work function of 3.79 eV for Nb₃B₂ and B–Tl nearest across (its joined cell's furthest atom, of Tl, moved 1.23 Å; less sure, for a rearranged joined cell and a slab that may have changed form)", "in the same DFT with Nb₃B₂ ending in B, Nb₂B₂ at 0.9 Å, B at 1.8 Å, Nb at 2.5 Å, which ranks 0.50 J/m² behind: contact potential +1.38 eV and work of separation 1.69 J/m², with a bare work function of 4.99 eV for Nb₃B₂ and B–Tl nearest across (its joined cell's furthest atom, of Tl, moved 1.22 Å; less sure, for a rearranged joined cell)"], "bonding": "shortest distance across 2.91 Å (Nb–Tl, the film's atom first); contacts within 1.17 times their covalent radii and 0.7 Å of both atoms' shortest: Nb–Tl 30.8 per nm² at 2.91–3.57 Å", "structure": {"cell_A": [[-8.747, -6.308, 0.0], [8.747, -6.308, 0.0], [0.0, 0.0, 38.4]], "symbols": "Tl Tl Tl Tl Tl Tl Tl Tl Tl Tl Tl Tl Tl Tl Tl Tl Tl Tl Tl Tl Tl Tl Tl Tl Tl Tl Tl Tl Tl Tl Tl Tl Tl Tl Tl Tl Tl Tl Tl Tl Tl Tl Tl Tl Tl Tl Tl Tl Tl Tl B Nb Nb B B B Nb Nb Nb Nb B Nb Nb B B B Nb Nb Nb Nb B Nb Nb B B B Nb Nb Nb Nb B Nb Nb B B B Nb Nb Nb Nb B Nb Nb B B B Nb Nb Nb Nb B Nb Nb B B B Nb Nb Nb Nb B Nb Nb B B B Nb Nb Nb Nb B Nb Nb B B B Nb Nb Nb Nb B Nb Nb B B B Nb Nb Nb Nb B Nb Nb B B B Nb Nb Nb Nb B Nb Nb B B B Nb Nb Nb Nb B Nb Nb B B B Nb Nb Nb Nb", "substrate_atoms": 50, "positions_from_the_learned_potential_A": [[-5.23, -4.96, 6.57], [3.51, -7.95, 6.94], [-3.48, -3.59, 9.25], [5.25, -6.51, 9.64], [3.5, -8.49, 11.85], [-3.5, -5.09, 12.29], [5.25, -6.81, 14.76], [3.43, -10.09, 14.81], [-3.89, -6.02, 17.15], [4.87, -8.9, 17.27], [-1.73, -4.96, 6.57], [-1.74, -1.65, 6.94], [0.01, -3.59, 9.25], [-0.0, -0.2, 9.64], [-1.75, -2.18, 11.85], [-0.0, -5.09, 12.29], [-0.06, -0.78, 15.02], [-1.89, -3.56, 14.9], [-0.95, -6.19, 17.92], [-0.88, -3.04, 17.92], [1.77, -4.96, 6.57], [1.76, -1.65, 6.94], [3.51, -3.59, 9.25], [-5.25, -6.51, 9.64], [1.75, -2.18, 11.85], [3.5, -5.09, 12.29], [-5.36, -7.1, 14.38], [1.24, -4.43, 15.81], [4.08, -5.04, 17.17], [2.31, -1.76, 17.11], [0.02, -11.26, 6.57], [0.01, -7.95, 6.94], [1.76, -9.9, 9.25], [1.75, -6.51, 9.64], [0.0, -8.49, 11.85], [-7.0, -5.09, 12.29], [1.78, -7.21, 14.21], [-0.24, -9.98, 14.99], [1.63, -11.16, 17.16], [1.76, -7.74, 17.15], [5.26, -4.96, 6.57], [-3.49, -7.95, 6.94], [-1.74, -9.9, 9.25], [-1.75, -6.51, 9.64], [-3.5, -8.49, 11.85], [7.0, -5.09, 12.29], [-1.65, -6.86, 14.84], [-3.47, -9.62, 15.01], [7.29, -6.24, 17.86], [-1.59, -9.34, 17.89], [-5.73, -7.81, 31.83], [-7.27, -6.24, 31.21], [-4.2, -6.24, 31.21], [-0.47, -1.5, 31.0], [6.5, -7.81, 31.0], [-5.73, -7.81, 30.13], [7.39, -6.24, 29.56], [-3.56, -7.81, 28.95], [0.84, -1.5, 28.95], [-5.73, -6.24, 28.31], [-1.36, -1.5, 27.64], [5.82, -6.24, 26.72], [-8.54, -6.24, 26.72], [-4.81, -7.82, 26.72], [-6.65, -7.81, 26.72], [-1.36, -1.5, 25.78], [-5.73, -6.24, 25.13], [0.83, -1.5, 24.51], [-3.55, -7.81, 24.51], [7.39, -6.24, 23.9], [-5.73, -7.81, 23.22], [-7.29, -6.24, 22.3], [-4.17, -6.23, 22.29], [-0.42, -1.5, 22.3], [6.46, -7.81, 22.3], [-5.73, -7.81, 21.36], [7.39, -6.23, 20.87], [-3.51, -7.8, 19.94], [0.81, -1.5, 19.96], [-5.74, -6.23, 19.58], [-5.73, -4.66, 31.83], [1.48, -9.39, 31.21], [-4.2, -3.08, 31.21], [-0.47, -10.96, 31.0], [-2.24, -10.97, 31.0], [-5.73, -4.66, 30.13], [-1.36, -9.39, 29.56], [-3.56, -4.66, 28.95], [0.84, -10.97, 28.95], [3.01, -9.39, 28.31], [-1.36, -10.96, 27.64], [-2.92, -9.39, 26.72], [0.21, -9.39, 26.72], [-4.81, -4.66, 26.72], [2.1, -10.96, 26.72], [-1.36, -10.97, 25.78], [3.01, -9.39, 25.13], [0.83, -10.97, 24.51], [-3.55, -4.66, 24.51], [-1.36, -9.39, 23.9], [-5.73, -4.66, 23.22], [1.45, -9.39, 22.31], [-4.17, -3.08, 22.3], [-0.43, -10.96, 22.31], [6.45, -4.66, 22.3], [-5.73, -4.66, 21.36], [-1.36, -9.39, 20.86], [-3.51, -4.64, 19.93], [0.78, -10.97, 19.98], [2.99, -9.39, 19.58], [3.02, -7.81, 31.83], [1.48, -6.24, 31.21], [4.55, -6.24, 31.21], [-0.47, -7.81, 31.0], [-2.24, -7.81, 31.0], [3.02, -7.81, 30.13], [-1.36, -6.24, 29.56], [5.19, -7.81, 28.95], [0.84, -7.81, 28.95], [3.01, -6.24, 28.31], [-1.36, -7.81, 27.64], [-2.92, -6.24, 26.72], [0.21, -6.24, 26.72], [3.93, -7.82, 26.72], [2.1, -7.81, 26.72], [-1.36, -7.81, 25.78], [3.01, -6.24, 25.13], [0.83, -7.81, 24.51], [5.2, -7.81, 24.51], [-1.36, -6.23, 23.9], [3.02, -7.82, 23.22], [1.45, -6.24, 22.31], [4.58, -6.24, 22.31], [-0.43, -7.81, 22.3], [-2.3, -7.81, 22.3], [3.01, -7.82, 21.37], [-1.36, -6.23, 20.87], [5.24, -7.8, 19.98], [0.79, -7.82, 19.98], [3.01, -6.25, 19.61], [3.02, -4.66, 31.83], [1.48, -3.08, 31.21], [-4.2, -9.39, 31.21], [-0.47, -4.65, 31.0], [-2.24, -4.66, 31.0], [3.02, -4.66, 30.13], [-1.36, -3.08, 29.56], [5.19, -4.66, 28.95], [0.84, -4.66, 28.95], [3.01, -3.08, 28.31], [-1.36, -4.66, 27.64], [-2.92, -3.08, 26.72], [0.21, -3.08, 26.72], [3.93, -4.66, 26.72], [2.1, -4.65, 26.72], [-1.36, -4.66, 25.78], [3.01, -3.08, 25.13], [0.83, -4.66, 24.51], [5.2, -4.66, 24.51], [-1.36, -3.08, 23.9], [3.02, -4.66, 23.22], [1.46, -3.08, 22.3], [-4.17, -9.39, 22.3], [-0.42, -4.66, 22.3], [-2.29, -4.65, 22.29], [3.02, -4.66, 21.37], [-1.35, -3.07, 20.86], [5.24, -4.67, 19.97], [0.81, -4.66, 19.95], [3.04, -3.11, 19.6]], "relaxed_positions_A": [[-5.23, -4.96, 6.57], [3.51, -7.95, 6.94], [-3.48, -3.59, 9.25], [5.25, -6.51, 9.64], [3.5, -8.49, 11.85], [-3.5, -5.09, 12.29], [5.25, -6.86, 14.72], [3.45, -9.96, 14.72], [-3.89, -6.12, 17.17], [4.86, -9.04, 17.3], [-1.73, -4.96, 6.57], [-1.74, -1.65, 6.94], [0.01, -3.59, 9.25], [-0.0, -0.2, 9.64], [-1.75, -2.18, 11.85], [0.0, -5.09, 12.29], [-0.09, -0.77, 14.84], [-1.86, -3.7, 14.95], [-0.9, -6.18, 17.9], [-0.85, -3.06, 17.92], [1.77, -4.96, 6.57], [1.76, -1.65, 6.94], [3.51, -3.59, 9.25], [-5.25, -6.51, 9.64], [1.75, -2.18, 11.85], [3.5, -5.09, 12.29], [-5.35, -7.02, 14.39], [1.34, -4.24, 15.53], [4.05, -5.04, 17.17], [2.19, -1.69, 17.14], [0.02, -11.26, 6.57], [0.01, -7.95, 6.94], [1.76, -9.9, 9.25], [1.75, -6.51, 9.64], [0.0, -8.49, 11.85], [-7.0, -5.09, 12.29], [1.75, -7.15, 14.22], [-0.22, -10.0, 14.97], [1.71, -11.06, 17.16], [1.87, -7.65, 17.16], [5.26, -4.96, 6.57], [-3.49, -7.95, 6.94], [-1.74, -9.9, 9.25], [-1.75, -6.51, 9.64], [-3.5, -8.49, 11.85], [7.0, -5.09, 12.29], [-1.66, -6.96, 14.79], [-3.54, -9.67, 14.94], [7.34, -6.23, 17.86], [-1.59, -9.33, 17.9], [-5.73, -7.81, 31.87], [-7.26, -6.23, 31.24], [-4.19, -6.23, 31.24], [-0.47, -1.5, 31.03], [6.51, -7.81, 31.03], [-5.73, -7.81, 30.16], [7.39, -6.23, 29.6], [-3.56, -7.81, 28.98], [0.85, -1.5, 28.98], [-5.73, -6.23, 28.34], [-1.35, -1.5, 27.67], [5.83, -6.23, 26.75], [-8.54, -6.23, 26.75], [-4.81, -7.81, 26.75], [-6.64, -7.8, 26.75], [-1.35, -1.5, 25.82], [-5.73, -6.23, 25.16], [0.84, -1.5, 24.52], [-3.55, -7.81, 24.52], [7.39, -6.23, 23.93], [-5.73, -7.81, 23.23], [-7.29, -6.23, 22.29], [-4.16, -6.23, 22.28], [-0.41, -1.5, 22.32], [6.45, -7.81, 22.33], [-5.73, -7.81, 21.34], [7.4, -6.22, 20.87], [-3.51, -7.8, 19.99], [0.81, -1.49, 20.0], [-5.74, -6.22, 19.58], [-5.73, -4.65, 31.87], [1.49, -9.38, 31.24], [-4.19, -3.08, 31.24], [-0.47, -10.96, 31.03], [-2.24, -10.96, 31.03], [-5.73, -4.65, 30.16], [-1.35, -9.39, 29.6], [-3.56, -4.65, 28.98], [0.85, -10.96, 28.98], [3.02, -9.39, 28.34], [-1.35, -10.96, 27.67], [-2.92, -9.39, 26.75], [0.21, -9.39, 26.75], [-4.81, -4.66, 26.75], [2.1, -10.96, 26.75], [-1.35, -10.96, 25.82], [3.02, -9.39, 25.16], [0.83, -10.96, 24.53], [-3.54, -4.65, 24.52], [-1.36, -9.39, 23.93], [-5.73, -4.66, 23.23], [1.45, -9.39, 22.3], [-4.16, -3.08, 22.29], [-0.41, -10.96, 22.33], [6.45, -4.65, 22.33], [-5.73, -4.65, 21.35], [-1.36, -9.39, 20.88], [-3.51, -4.65, 19.97], [0.78, -10.95, 20.02], [2.99, -9.39, 19.59], [3.02, -7.81, 31.87], [1.49, -6.23, 31.24], [4.56, -6.23, 31.24], [-0.47, -7.8, 31.03], [-2.24, -7.81, 31.03], [3.02, -7.81, 30.16], [-1.35, -6.23, 29.6], [5.19, -7.81, 28.98], [0.85, -7.81, 28.98], [3.02, -6.23, 28.34], [-1.35, -7.81, 27.67], [-2.92, -6.23, 26.75], [0.21, -6.23, 26.75], [3.94, -7.81, 26.75], [2.1, -7.8, 26.75], [-1.35, -7.81, 25.82], [3.02, -6.23, 25.16], [0.83, -7.81, 24.53], [5.2, -7.81, 24.53], [-1.36, -6.23, 23.93], [3.02, -7.81, 23.23], [1.45, -6.23, 22.3], [4.58, -6.23, 22.3], [-0.42, -7.81, 22.33], [-2.3, -7.81, 22.33], [3.01, -7.81, 21.36], [-1.36, -6.23, 20.87], [5.24, -7.81, 20.0], [0.79, -7.82, 20.01], [3.02, -6.24, 19.61], [3.02, -4.65, 31.87], [1.49, -3.08, 31.24], [-4.19, -9.39, 31.24], [-0.47, -4.65, 31.03], [-2.24, -4.65, 31.03], [3.02, -4.65, 30.16], [-1.35, -3.08, 29.6], [5.19, -4.65, 28.98], [0.85, -4.65, 28.98], [3.02, -3.08, 28.34], [-1.35, -4.65, 27.67], [-2.92, -3.08, 26.75], [0.21, -3.08, 26.75], [3.94, -4.66, 26.75], [2.1, -4.65, 26.75], [-1.35, -4.65, 25.82], [3.02, -3.08, 25.16], [0.83, -4.65, 24.52], [5.2, -4.65, 24.53], [-1.35, -3.08, 23.93], [3.02, -4.66, 23.24], [1.45, -3.08, 22.29], [-4.16, -9.38, 22.3], [-0.41, -4.65, 22.32], [-2.3, -4.65, 22.32], [3.02, -4.66, 21.36], [-1.36, -3.07, 20.87], [5.23, -4.66, 20.01], [0.82, -4.66, 20.0], [3.04, -3.1, 19.59]], "largest_force_eV_per_A": 0.046}, "notes_on_the_results": {"warnings": ["The joined cell has rearranged, moving an atom of Tl in Tl by 1.5 Å, and another search could end elsewhere."]}, "run_times": ["structure search with the learned potential PET-MAD and D3 (170 atoms): 383 s on 16 vCPUs (AMD EPYC).", "r²SCAN+rVV10 relaxation of a slab in our DFT code, 7 runs (50 to 170 atoms): 82 to 738 s each on 16 vCPUs (Intel Xeon).", "r²SCAN+rVV10 single point of a slab in our DFT code, 3 runs (170 atoms): 183 to 389 s each on 60 vCPUs (AMD EPYC, Intel Xeon).", "r²SCAN+rVV10 single point of a slab in our DFT code, 4 runs (50 to 120 atoms): 84 to 289 s each on 16 vCPUs (Intel Xeon)."]}